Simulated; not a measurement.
{"material": "amorphous Ge₂₅Ga₁₃Se₆₂", "nominal_atomic_percent": {"Ga": 13.0, "Ge": 25.0, "Se": 62.0}, "how_its_cells_were_made": "A learned potential (a NEP) cooled 6 melts of about 100 atoms (starting temperature 1200 K) at 0.7 K/ps, under 0.3 GPa, and another, PET-MAD, annealed them. VASP, in r²SCAN+rVV10 without spin, then relaxed each glass's atoms and volume at 0 K. The melts were cooled under a load, which was chosen to bring six trial glasses near their measured densities. So fast a quench leaves more disorder than a real glass has, and the composition may really crystallise or unmix.", "cell": "Number 4 of 6. One cell's values scatter about the glass's.", "atoms_in_the_cell": {"Ga": 14, "Ge": 25, "Se": 63}, "structure": {"method": "A learned potential's quench, last relaxed in r²SCAN+rVV10 by our DFT code.", "cubic_cell_side_angstrom": 14.2, "positions_angstrom": {"Ga": [[11.39, 12.54, 0.77], [7.55, 3.71, 2.81], [7.24, 5.72, 9.11], [10.1, 6.5, 11.39], [11.39, 9.18, 13.54], [4.74, 9.62, 1.73], [3.13, 6.51, 3.58], [8.43, 10.52, 1.63], [12.82, 6.56, 0.43], [6.78, 8.74, 7.38], [11.49, 9.2, 2.92], [4.95, 5.84, 1.12], [9.88, 2.2, 4.73], [10.1, 12.78, 4.18]], "Ge": [[12.68, 13.21, 10.9], [7.63, 11.72, 6.72], [3.83, 7.51, 9.9], [6.91, 1.08, 10.81], [14.16, 2.61, 8.46], [7.87, 2.63, 7.33], [13.84, 6.49, 3.88], [11.82, 1.51, 13.52], [0.67, 7.2, 10.63], [1.81, 11.21, 2.65], [14.09, 13.0, 7.22], [5.47, 12.11, 9.04], [13.63, 9.84, 7.61], [3.07, 10.09, 6.92], [10.39, 3.28, 9.65], [4.55, 5.12, 11.97], [2.06, 1.49, 5.83], [0.6, 4.73, 5.4], [6.28, 2.35, 0.13], [4.37, 3.79, 4.39], [4.05, 0.45, 11.85], [0.79, 13.92, 13.95], [11.17, 9.71, 10.16], [4.07, 12.4, 0.85], [12.95, 4.44, 11.79]], "Se": [[8.56, 4.66, 10.88], [0.17, 11.55, 9.13], [9.89, 12.06, 6.49], [8.6, 1.11, 9.15], [2.25, 2.28, 8.03], [4.8, 1.95, 10.13], [11.48, 0.55, 4.46], [13.58, 4.71, 7.43], [0.11, 2.71, 10.85], [6.05, 13.49, 7.24], [7.4, 10.63, 8.94], [7.71, 1.32, 5.41], [5.23, 7.54, 2.92], [2.06, 13.39, 11.92], [14.12, 1.89, 14.12], [3.3, 11.42, 9.17], [9.2, 8.63, 10.9], [4.44, 8.05, 7.61], [11.27, 3.81, 13.39], [10.52, 6.92, 13.79], [13.12, 5.01, 2.19], [6.5, 10.1, 0.25], [13.36, 12.27, 13.49], [1.37, 7.95, 3.18], [12.2, 7.85, 4.84], [6.67, 10.03, 5.39], [3.67, 6.73, 13.6], [8.3, 6.98, 7.42], [8.16, 12.58, 2.83], [9.9, 3.78, 7.09], [2.45, 8.86, 11.2], [9.85, 3.95, 3.15], [1.95, 13.7, 1.78], [10.65, 11.99, 10.3], [1.76, 13.37, 5.79], [11.01, 0.77, 11.46], [6.53, 1.6, 2.3], [13.12, 8.9, 1.05], [11.63, 8.7, 8.09], [6.43, 4.83, 4.63], [12.77, 0.73, 7.84], [0.51, 2.58, 4.4], [1.23, 8.39, 7.4], [10.56, 0.55, 1.02], [6.99, 4.7, 0.48], [11.96, 5.71, 10.06], [4.26, 1.53, 5.0], [4.03, 1.71, 13.87], [0.29, 5.84, 12.95], [11.98, 11.64, 2.95], [6.0, 13.03, 11.35], [2.77, 5.41, 10.06], [12.95, 9.3, 11.67], [9.26, 8.58, 2.71], [3.0, 5.32, 5.79], [9.89, 11.05, 13.79], [13.23, 11.3, 5.8], [3.3, 4.35, 2.29], [2.72, 10.22, 0.48], [4.28, 11.54, 3.25], [7.96, 1.44, 12.91], [6.0, 3.86, 8.1], [5.99, 7.03, 10.82]]}}, "density": {"method": "The volume that VASP's r²SCAN+rVV10 gave after the learned potential's quench.", "known_error": "It was about 4% under the measured density in 32 chalcogenide glasses and films.", "g_per_cm3": 4.5}, "thermal_conductivity": {"method": "Calculated by the harmonic theory of Allen and Feldman, in r²SCAN+rVV10 without spin, by our plane-wave PAW DFT code. That relaxed the cell's atoms again at its volume, to 0.003 eV/Å, and found its force constants by perturbation theory, at 420 eV and Γ. They were interpolated to 4×4×4 wavevectors, with the long-ranged forces of the Born charges. A mode's diffusivity sums its couplings to the others by the heat flux, and we gave that sum's delta function a Gaussian's standard deviation of 0.43 meV, which is four spacings of the lower half of the modes. The modes have Bose–Einstein statistics, and the structure is frozen at every temperature. Anharmonicity, the long free paths of sound waves, any electrons' heat and a film's interfaces are left out.", "known_error": "It usually reads low, and it failed its check on changes. For about 35 chalcogenide glasses and films at room temperature, it gave a median of about 0.75 of the measured value, and 0.6 to 1.15 for eight in ten. Most bulk selenides read about 0.7, as did Ge₂Sb₂Te₅, the best-measured film, while one laboratory's films and two Te-rich glasses mostly read high. It followed the changes among bulk Ge–Ga–Se glasses, but among like tellurides it did worse than assuming none. Other temperatures are unchecked, and many such glasses soften or crystallise below 600 K.", "at_300_k_w_per_m_k": 0.183, "along_x_y_and_z_at_300_k_w_per_m_k": [0.174, 0.192, 0.182], "by_temperature_w_per_m_k": {"100 K": 0.159, "150 K": 0.172, "200 K": 0.178, "250 K": 0.181, "300 K": 0.183, "400 K": 0.185, "500 K": 0.186, "600 K": 0.186}}, "dielectric_response": {"method": "Perturbation theory in r²SCAN+rVV10 by our DFT code, on one shifted k-point, with the ions' part from the harmonic modes at Γ. One soft mode can dominate that part in a cell.", "known_error": "These weren't checked against measurements, and defect levels in a quenched cell's gap can inflate them. In 99 chalcogenide cells the electronic constant was a median 6% above that of a method in VASP, and the static one 9%.", "electronic_dielectric_constant": 7.19, "static_dielectric_constant": 11.9, "mean_born_charges_e": {"Ga": 2.47, "Ge": 2.35, "Se": -1.48}}, "run_times": ["r²SCAN+rVV10 relaxation, perturbation theory with a field and Allen–Feldman sums in our DFT code (102 atoms): 3,739 s on 16 vCPUs (AMD EPYC)."]}